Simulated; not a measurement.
{"formula": "Ca6AlCr3Si6O24", "space_group": "C2/c", "property": "orbital make-up of the electronic states", "method": {"name": "r²SCAN+U (U = 1 eV on Cr), with Löwdin's projections of the states", "program": "our DFT code", "known_error": "In our tests on eleven compounds of Cr to Ni, VASP's U, which acts on other orbitals than our DFT code's, gave the d states 1 to 9 points more of the valence edge, in one made the lowest empty state another band's, and moved the d states' centre up by up to 0.4 eV and the anion's p down by up to 0.6 in the five where those were compared, while another choice of orbitals often changes a share by 10 to 60% of itself."}, "notes": ["Our DFT code projects the states on free atoms' orbitals, made orthogonal by Löwdin's method, and our own script averages over energy, so counts and shares are approximate.", "A shell's centre is the mean energy of the middle 80% of its filled states, over all its element's atoms, and its marks are the means around their 10% and 90% points. Its count includes its share of the bonds, so a formally empty shell has one too.", "What a shell has below the lowest energy that is counted, as in the 2s bands of N, O and F, is left out, so its count can be short.", "Energies are from the valence-band top, and states are counted down to −12 eV. A shell may have gaps between its marks, so its centre is a mean and needn't be a level. Weight in a distant band can pull a mark far out, and the centre too.", "The U lowers the filled states of the shell that it acts on and raises the empty ones, so these figures depend on its size.", "The shares of the highest filled and the lowest empty state are means over any states that are degenerate with them. Those within 0.3 eV can differ, since a flatter band nearby can outweigh that state.", "The rest of the states lies in shells that aren't named, such as most elements' outer s, or in no orbital, as between the atoms. Most metals' empty p shells aren't projected on, so their neighbours' counts and shares take in part of that weight.", "The empty d shell of Ca is projected on for the shares, and not for the counts.", "The d shell of Ca is wide enough to take in part of the neighbours' states, so its weight in the filled states can be too high.", "The remaining notes are on the crystal's structure and ground state.", "In our tests on oxides, the gap in r²SCAN with a U missed measured ones by 0.5 eV on average, and was about as often too wide as too narrow.", "r²SCAN+U can choose the wrong magnetic order, or give one to a crystal that really has none."], "values": {"filled_shells": {"Al 3p": {"electrons_per_atom": 0.7, "centre_eV": -5.14, "lower_mark_eV": -7.2, "upper_mark_eV": -3.3}, "Cr 3d": {"electrons_per_atom": 4.1, "centre_eV": -2.08, "lower_mark_eV": -5.2, "upper_mark_eV": -0.1}, "Si 3p": {"electrons_per_atom": 0.9, "centre_eV": -4.89, "lower_mark_eV": -5.8, "upper_mark_eV": -2.7}, "O 2p": {"electrons_per_atom": 5.2, "centre_eV": -3.23, "lower_mark_eV": -6.0, "upper_mark_eV": -1.4}}, "shares_within_0.3_eV_of_the_valence_band_top_percent": {"Cr 3d": 56, "O 2p": 39, "Si 3p": 1, "Ca 3d": 1, "the rest": 3}, "shares_within_0.3_eV_of_the_conduction_band_bottom_percent": {"Cr 3d": 68, "O 2p": 18, "Si 3p": 2, "Ca 3d": 1, "the rest": 11}, "shares_of_the_highest_filled_state_percent": {"Cr 3d": 54, "O 2p": 42, "Si 3p": 1, "Ca 3d": 1, "the rest": 2}, "shares_of_the_lowest_empty_state_percent": {"Cr 3d": 68, "O 2p": 17, "Ca 3d": 2, "Si 3p": 1, "the rest": 12}, "other_spins_edge_below_the_valence_band_top_eV": 0.05, "other_spins_edge_above_the_conduction_band_bottom_eV": 0.04, "top_and_bottom_have_opposite_spins": false}, "structure": {"cell": {"a": 16.889, "b": 11.967, "c": 11.966, "beta": 134.87}, "sites": [["Ca", "4e", 0, 0.1235, 0.25], ["Ca", "4e", 0, 0.624, 0.25], ["Ca", "8f", 0.1237, 0.25, 0.624], ["Ca", "8f", 0.2498, 0.0006, 0.1261], ["Al", "4c", 0.25, 0.25, 0], ["Cr", "4a", 0, 0, 0], ["Cr", "4b", 0, 0.5, 0], ["Cr", "4d", 0.25, 0.25, 0.5], ["Si", "4e", 0, 0.3742, 0.25], ["Si", "4e", 0, 0.8719, 0.25], ["Si", "8f", 0.127, 0.2498, 0.1248], ["Si", "8f", 0.2504, 0.4974, 0.1234], ["O", "8f", 0.0401, 0.3454, 0.991], ["O", "8f", 0.0412, 0.1543, 0.0881], ["O", "8f", 0.0472, 0.0414, 0.8928], ["O", "8f", 0.0489, 0.4603, 0.2033], ["O", "8f", 0.0952, 0.2884, 0.3936], ["O", "8f", 0.0987, 0.2134, 0.8043], ["O", "8f", 0.1542, 0.0492, 0.6943], ["O", "8f", 0.1547, 0.4533, 0.6135], ["O", "8f", 0.2023, 0.0942, 0.4147], ["O", "8f", 0.2052, 0.4001, 0.9924], ["O", "8f", 0.2116, 0.2972, 0.3062], ["O", "8f", 0.2135, 0.2046, 0.1139]], "relaxed_in": "r²SCAN+U (U = 1 eV on Cr)", "starting_structure": "a calculated one from the Materials Project"}, "ground_state": {"method": "r²SCAN+U", "program": "our DFT code", "energy_above_hull_meV_per_atom": 1, "magnetic_order": "ferrimagnetic"}, "run_times": {"this_property": ["Our DFT code, r²SCAN+U single point with density of states, 2 runs (80 atoms, 3×3×3 k-mesh, 7×7×7 k-mesh for the density of states, spin-polarised): 15 to 16 min each on 16 vCPUs (AMD EPYC).", "Of these, the runs added for the analysis of the shells (methods run: r²SCAN+U) used 3.9 vCPU-hours.", "Of these, the runs added for the analysis of the band edges (methods run: r²SCAN+U) used 4.3 vCPU-hours.", "A calculation may also rest on runs that weren't added for it."]}}